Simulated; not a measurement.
{"series": "Wet etching by water, with 3 further water molecules: Si–Cl, with OH or OSiH₃ on the centre", "what_changes": "the number of OSiH₃ groups on the centre", "about": "These values are gathered from the members' own records, and the series may have further members that aren't given here. A pair of members is compared in the methods that have both. The methods disagree on it if two put it in opposite orders, each by more than any stated margin, and it's otherwise too close to tell if one is within that margin. Signs are counted likewise. A percentage is null where the mean size is within the margin. Agreement between methods doesn't show that they're right.", "quantities": [{"quantity": "the free-energy barrier at 25 °C, in kJ/mol, as the largest rise from the separate reactants, their complex or an intermediate", "methods_and_checks": ["Each cluster is a free molecule, whose name gives the bond that breaks after a dash, or as atoms 1 and 2 of its SMILES, and one step's rate isn't a film's etch rate. The functionals' values are def2-TZVPD single points by PySCF 2.15.1, in SMD water unless another continuum is named, on B3LYP-D4's structures, which a learned potential proposed, and with B3LYP-D4's vibrations. Any CCSD(T) is Psi4 1.11's DLPNO, with MP2's correction to the basis limit and ωB97M-V's solvation. The separate reactants are the cluster alone, and the etchant with its waters, each at 1 mol/L but for water, which is pure. Every method's barrier is along the path whose top is the lowest found by ωB97M-V, though it may start from a minimum beside that path, and every method's highest free energy is on that same path, which needn't be the lowest by the other methods. These calculations missed their check against measurements. ωB97M-V's barriers are 13 kJ/mol (17%) off on average for molecules in water, and order 49 of 53 clearly different pairs rightly, but its differences are about as far off as the measured ones are large. Against films' etch rates it's 27 kJ/mol (30%) off for Si, Ge and their compounds, and 44 (54%) too low for metals' oxides. It orders only 24 of 35 clear pairs of films rightly, and wrongly makes nitride faster than silica in dilute HF, and Ge slower than Si in H₂O₂."], "members": [{"member": "Si(OH)₃–Cl", "note": "Associative.", "ωB97M-V": 39.2, "PBE0-D3(BJ)": 43.1, "r²SCAN-D4": 38.2, "LC-ωPBE-D3(BJ)": 45.0, "CCSD(T)": 43.9, "ωB97M-V in C-PCM": 40.1}, {"member": "Si(OSiH₃)(OH)₂–Cl", "note": "Direct.", "ωB97M-V": 39.6, "PBE0-D3(BJ)": 43.9, "r²SCAN-D4": 39.5, "LC-ωPBE-D3(BJ)": 44.2, "CCSD(T)": 45.8, "ωB97M-V in C-PCM": 41.1}, {"member": "Si(OSiH₃)₂(OH)–Cl", "note": "Associative.", "ωB97M-V": 41.9, "PBE0-D3(BJ)": 47.3, "r²SCAN-D4": 42.2, "LC-ωPBE-D3(BJ)": 47.6, "ωB97M-V in C-PCM": 43.6}, {"member": "Si(OSiH₃)₃–Cl", "note": "Direct.", "ωB97M-V": 46.3, "PBE0-D3(BJ)": 53.8, "r²SCAN-D4": 48.0, "LC-ωPBE-D3(BJ)": 50.4, "ωB97M-V in C-PCM": 47.7}], "agreement": {"margin": 4.0, "all methods": {"on_each_member's_sign": {"agree": 4, "disagree": 0}, "on_each_pair's_order": {"agree": 2, "disagree": 0, "too_close_to_tell": 4}}, "PBE0-D3(BJ) against ωB97M-V": {"on_each_member's_sign": {"agree": 4, "disagree": 0}, "on_each_pair's_order": {"agree": 3, "disagree": 0, "too_close_to_tell": 3}, "mean_difference": 5.27, "mean_absolute_difference_as_percent_of_the_mean_size": 12.6, "mean_absolute_difference_in_changes_between_members_as_percent_of_their_mean_size": null}, "r²SCAN-D4 against ωB97M-V": {"on_each_member's_sign": {"agree": 4, "disagree": 0}, "on_each_pair's_order": {"agree": 3, "disagree": 0, "too_close_to_tell": 3}, "mean_difference": 0.225, "mean_absolute_difference_as_percent_of_the_mean_size": 1.9, "mean_absolute_difference_in_changes_between_members_as_percent_of_their_mean_size": null}, "LC-ωPBE-D3(BJ) against ωB97M-V": {"on_each_member's_sign": {"agree": 4, "disagree": 0}, "on_each_pair's_order": {"agree": 2, "disagree": 0, "too_close_to_tell": 4}, "mean_difference": 5.05, "mean_absolute_difference_as_percent_of_the_mean_size": 12.1, "mean_absolute_difference_in_changes_between_members_as_percent_of_their_mean_size": null}, "ωB97M-V in C-PCM against ωB97M-V": {"on_each_member's_sign": {"agree": 4, "disagree": 0}, "on_each_pair's_order": {"agree": 3, "disagree": 0, "too_close_to_tell": 3}, "mean_difference": 1.38, "mean_absolute_difference_as_percent_of_the_mean_size": 3.3, "mean_absolute_difference_in_changes_between_members_as_percent_of_their_mean_size": null}, "CCSD(T) against ωB97M-V": {"on_each_member's_sign": {"agree": 2, "disagree": 0}, "on_each_pair's_order": {"agree": 0, "disagree": 0, "too_close_to_tell": 1}, "mean_difference": 5.45, "mean_absolute_difference_as_percent_of_the_mean_size": 13.8, "mean_absolute_difference_in_changes_between_members_as_percent_of_their_mean_size": null}}}, {"quantity": "the path's highest free energy above the separate reactants at 25 °C, in kJ/mol", "methods_and_checks": ["Each cluster is a free molecule, whose name gives the bond that breaks after a dash, or as atoms 1 and 2 of its SMILES, and one step's rate isn't a film's etch rate. The functionals' values are def2-TZVPD single points by PySCF 2.15.1, in SMD water unless another continuum is named, on B3LYP-D4's structures, which a learned potential proposed, and with B3LYP-D4's vibrations. Any CCSD(T) is Psi4 1.11's DLPNO, with MP2's correction to the basis limit and ωB97M-V's solvation. The separate reactants are the cluster alone, and the etchant with its waters, each at 1 mol/L but for water, which is pure. Every method's barrier is along the path whose top is the lowest found by ωB97M-V, though it may start from a minimum beside that path, and every method's highest free energy is on that same path, which needn't be the lowest by the other methods. These calculations missed their check against measurements. ωB97M-V's barriers are 13 kJ/mol (17%) off on average for molecules in water, and order 49 of 53 clearly different pairs rightly, but its differences are about as far off as the measured ones are large. Against films' etch rates it's 27 kJ/mol (30%) off for Si, Ge and their compounds, and 44 (54%) too low for metals' oxides. It orders only 24 of 35 clear pairs of films rightly, and wrongly makes nitride faster than silica in dilute HF, and Ge slower than Si in H₂O₂."], "members": [{"member": "Si(OH)₃–Cl", "ωB97M-V": 39.2, "PBE0-D3(BJ)": 43.1, "r²SCAN-D4": 38.2, "LC-ωPBE-D3(BJ)": 45.0, "CCSD(T)": 43.9, "ωB97M-V in C-PCM": 40.1}, {"member": "Si(OSiH₃)(OH)₂–Cl", "ωB97M-V": 39.6, "PBE0-D3(BJ)": 43.9, "r²SCAN-D4": 39.5, "LC-ωPBE-D3(BJ)": 44.2, "CCSD(T)": 45.8, "ωB97M-V in C-PCM": 41.1}, {"member": "Si(OSiH₃)₂(OH)–Cl", "ωB97M-V": 41.9, "PBE0-D3(BJ)": 47.3, "r²SCAN-D4": 42.2, "LC-ωPBE-D3(BJ)": 47.6, "ωB97M-V in C-PCM": 43.6}, {"member": "Si(OSiH₃)₃–Cl", "ωB97M-V": 46.3, "PBE0-D3(BJ)": 53.8, "r²SCAN-D4": 48.0, "LC-ωPBE-D3(BJ)": 50.4, "ωB97M-V in C-PCM": 47.7}], "agreement": {"margin": 4.0, "all methods": {"on_each_member's_sign": {"agree": 4, "disagree": 0}, "on_each_pair's_order": {"agree": 2, "disagree": 0, "too_close_to_tell": 4}}, "PBE0-D3(BJ) against ωB97M-V": {"on_each_member's_sign": {"agree": 4, "disagree": 0}, "on_each_pair's_order": {"agree": 3, "disagree": 0, "too_close_to_tell": 3}, "mean_difference": 5.27, "mean_absolute_difference_as_percent_of_the_mean_size": 12.6, "mean_absolute_difference_in_changes_between_members_as_percent_of_their_mean_size": null}, "r²SCAN-D4 against ωB97M-V": {"on_each_member's_sign": {"agree": 4, "disagree": 0}, "on_each_pair's_order": {"agree": 3, "disagree": 0, "too_close_to_tell": 3}, "mean_difference": 0.225, "mean_absolute_difference_as_percent_of_the_mean_size": 1.9, "mean_absolute_difference_in_changes_between_members_as_percent_of_their_mean_size": null}, "LC-ωPBE-D3(BJ) against ωB97M-V": {"on_each_member's_sign": {"agree": 4, "disagree": 0}, "on_each_pair's_order": {"agree": 2, "disagree": 0, "too_close_to_tell": 4}, "mean_difference": 5.05, "mean_absolute_difference_as_percent_of_the_mean_size": 12.1, "mean_absolute_difference_in_changes_between_members_as_percent_of_their_mean_size": null}, "ωB97M-V in C-PCM against ωB97M-V": {"on_each_member's_sign": {"agree": 4, "disagree": 0}, "on_each_pair's_order": {"agree": 3, "disagree": 0, "too_close_to_tell": 3}, "mean_difference": 1.38, "mean_absolute_difference_as_percent_of_the_mean_size": 3.3, "mean_absolute_difference_in_changes_between_members_as_percent_of_their_mean_size": null}, "CCSD(T) against ωB97M-V": {"on_each_member's_sign": {"agree": 2, "disagree": 0}, "on_each_pair's_order": {"agree": 0, "disagree": 0, "too_close_to_tell": 1}, "mean_difference": 5.45, "mean_absolute_difference_as_percent_of_the_mean_size": 13.8, "mean_absolute_difference_in_changes_between_members_as_percent_of_their_mean_size": null}}}, {"quantity": "the free energy of the whole reaction with the neutral reagent, between separate molecules with no explicit water at 25 °C, in kJ/mol", "methods_and_checks": ["Each cluster is a free molecule, whose name gives the bond that breaks after a dash, or as atoms 1 and 2 of its SMILES, and one step's rate isn't a film's etch rate. The functionals' values are def2-TZVPD single points by PySCF 2.15.1, in SMD water unless another continuum is named, on B3LYP-D4's structures, which a learned potential proposed, and with B3LYP-D4's vibrations. Any CCSD(T) is Psi4 1.11's DLPNO, with MP2's correction to the basis limit and ωB97M-V's solvation. The separate reactants are the cluster alone, and the etchant with its waters, each at 1 mol/L but for water, which is pure.", "Against eight measured equilibria, ωB97M-V's net reactions are 28 kJ/mol (109%) too favourable for the four in which HF replaces a borate's OH, and 6 (47%) off on average for the rest."], "members": [{"member": "Si(OH)₃–Cl", "ωB97M-V": -9.7, "PBE0-D3(BJ)": -4.7, "r²SCAN-D4": -9.4, "LC-ωPBE-D3(BJ)": -8.0, "CCSD(T)": -10.3, "ωB97M-V in C-PCM": -15.2}, {"member": "Si(OSiH₃)(OH)₂–Cl", "ωB97M-V": -11.6, "PBE0-D3(BJ)": -6.4, "r²SCAN-D4": -11.6, "LC-ωPBE-D3(BJ)": -9.4, "CCSD(T)": -11.8, "ωB97M-V in C-PCM": -17.3}, {"member": "Si(OSiH₃)₂(OH)–Cl", "ωB97M-V": -13.1, "PBE0-D3(BJ)": -7.9, "r²SCAN-D4": -13.4, "LC-ωPBE-D3(BJ)": -10.6, "CCSD(T)": -12.9, "ωB97M-V in C-PCM": -18.8}, {"member": "Si(OSiH₃)₃–Cl", "ωB97M-V": -9.4, "PBE0-D3(BJ)": -4.8, "r²SCAN-D4": -9.9, "LC-ωPBE-D3(BJ)": -7.4, "CCSD(T)": -8.7, "ωB97M-V in C-PCM": -14.8}], "agreement": {"margin": 4.0, "all methods": {"on_each_member's_sign": {"agree": 4, "disagree": 0}, "on_each_pair's_order": {"agree": 0, "disagree": 0, "too_close_to_tell": 6}}, "PBE0-D3(BJ) against ωB97M-V": {"on_each_member's_sign": {"agree": 4, "disagree": 0}, "on_each_pair's_order": {"agree": 0, "disagree": 0, "too_close_to_tell": 6}, "mean_difference": 5.0, "mean_absolute_difference_as_percent_of_the_mean_size": 45.7, "mean_absolute_difference_in_changes_between_members_as_percent_of_their_mean_size": null}, "r²SCAN-D4 against ωB97M-V": {"on_each_member's_sign": {"agree": 4, "disagree": 0}, "on_each_pair's_order": {"agree": 0, "disagree": 0, "too_close_to_tell": 6}, "mean_difference": -0.125, "mean_absolute_difference_as_percent_of_the_mean_size": 2.5, "mean_absolute_difference_in_changes_between_members_as_percent_of_their_mean_size": null}, "LC-ωPBE-D3(BJ) against ωB97M-V": {"on_each_member's_sign": {"agree": 4, "disagree": 0}, "on_each_pair's_order": {"agree": 0, "disagree": 0, "too_close_to_tell": 6}, "mean_difference": 2.1, "mean_absolute_difference_as_percent_of_the_mean_size": 19.2, "mean_absolute_difference_in_changes_between_members_as_percent_of_their_mean_size": null}, "CCSD(T) against ωB97M-V": {"on_each_member's_sign": {"agree": 4, "disagree": 0}, "on_each_pair's_order": {"agree": 0, "disagree": 0, "too_close_to_tell": 6}, "mean_difference": 0.025, "mean_absolute_difference_as_percent_of_the_mean_size": 3.9, "mean_absolute_difference_in_changes_between_members_as_percent_of_their_mean_size": null}, "ωB97M-V in C-PCM against ωB97M-V": {"on_each_member's_sign": {"agree": 4, "disagree": 0}, "on_each_pair's_order": {"agree": 0, "disagree": 0, "too_close_to_tell": 6}, "mean_difference": -5.58, "mean_absolute_difference_as_percent_of_the_mean_size": 50.9, "mean_absolute_difference_in_changes_between_members_as_percent_of_their_mean_size": null}}}]}